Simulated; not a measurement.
{"formula": "Ca4Al2Si2O11", "space_group": "C2", "property": "point defect", "of": {"defect": "interstitial H"}, "method": {"name": "r²SCAN supercell at one k-point, searched from several starting structures in PBEsol, corrected for its size, and set against HSE06's band edges", "program": "VASP 6.6.1, with our DFT code for the band edges and the permittivity, and pydefect 0.10.1 for the correction", "known_error": "Hydrogen's levels were 0.07 eV from measured ones on average in eight semiconductors, though in wide gaps it came out deep where a shallow state is also seen; formation energies were 0.5 eV off for Schottky and Frenkel pairs, nearly all in halides, and a like calculation of neutral oxygen vacancies was 0.8 eV off."}, "notes": ["Charges from +1 to −1 were calculated, in a supercell of 76 atoms whose images lie 10.4 Å apart. There, at one mean-value k-point, away from Γ, VASP relaxed eleven defect structures with PBEsol, and then, with r²SCAN, the best at each charge that the defect held. A relaxation stops, often at its first step in the second functional, once it is predicted to gain under 4 meV more in the first or 8 meV in the second, and that gain is counted. One that runs out of steps may have up to 50 meV left. The size correction (after Kumagai and Oba) uses a static permittivity of 11.6 to 19.1 by axis.", "Only its likeliest places were calculated, so a lower one may have been missed. Only the nearest neighbours are listed, so longer bonds may be left out. HSE06 often makes so wide a gap too narrow, by a few tenths of an eV or, in the widest, by over 2 eV, so levels may lie further from one edge or both than is given, and one just inside the true gap may be missed. The edges' error also passes into the formation energies of charged states, and of those with a shallow or localised carrier.", "The remaining notes are on the crystal's structure and ground state.", "The gap in r²SCAN is typically 20 to 30% too narrow, by our tests."], "structure": {"cell": {"a": 9.146, "b": 5.206, "c": 9.125, "beta": 109.52}, "sites": [["Ca", "2a", 0, 0, 0], ["Ca", "2b", 0, 0.5685, 0.5], ["Ca", "4c", 0.2382, 0.5061, 0.2215], ["Al", "4c", 0.1277, 0.507, 0.8793], ["Si", "4c", 0.1095, 0.0157, 0.3389], ["O", "2a", 0, 0.5334, 0], ["O", "4c", 0.0163, 0.7931, 0.7535], ["O", "4c", 0.0203, 0.2893, 0.2812], ["O", "4c", 0.1662, 0.9541, 0.5193], ["O", "4c", 0.2249, 0.2251, 0.9906], ["O", "4c", 0.2483, 0.9957, 0.2622]], "relaxed_in": "r²SCAN", "starting_structure": "a calculated one from the Materials Cloud three-dimensional crystals database, as copied in the data set Massive Atomic Diversity"}, "values": {"host_band_gap_eV": 6.57, "stable_charges": [1, -1], "transition_levels": [{"charges": "+1/-1", "above_valence_band_eV": 3.83, "below_conduction_band_eV": 2.74}], "formation_energy_with_fermi_level_at_valence_band_top_eV": {"+1": -1.64, "-1": 6.02}, "formation_energy_with_fermi_level_in_mid_gap_eV": 1.65, "growth_for_these_energies": {"favours_the_defect": "most", "chemical_potentials_from_elements_at_0_K_eV": {"H": -0.71}, "in_equilibrium_with": ["H₂ gas at 1000 K and 1 bar"]}}, "ground_state": {"method": "r²SCAN", "program": "our DFT code", "energy_above_hull_meV_per_atom": 34, "magnetic_order": "none"}, "notes_on_the_results": {"notes": ["Aligned by the mean electrostatic potential, HSE06's valence-band top lies 0.82 eV below r²SCAN's, and its conduction-band bottom 0.19 eV above r²SCAN's, whose gap is 5.56 eV with the supercell's settings. Unless it is said below, a deep level stays put while those edges move, so its depth changes by that edge's shift.", "The level (+1/−1) takes more than one electron at once (negative U), and there the charge 0 lies 1.42 eV higher.", "At a charge of +1, it has 2 O at 1.11 to 1.35 Å. At a charge of −1, it has 1 Si at 1.62 Å and 2 Ca at 2.32 to 2.44 Å, and one O atom has moved 0.9 Å away from it.", "With the Fermi level at the valence-band top, the formation energy is 3.62 eV at a charge of 0. By these runs that charge is never stable.", "H₂ is taken as no richer than at 1000 K and 1 bar, and all else is at 0 K. Steam and hydrogen's other gaseous compounds are counted only as solids at 0 K, so in a crystal that hydrogen reduces easily the true formation energy is higher. With the Fermi level less than 1.64 eV above the valence-band top, or less than 0.54 eV below the conduction-band bottom, its energy is below zero, so it would form until it had pushed the Fermi level back."]}, "run_times": {"this_property": ["Our DFT code, r²SCAN single point (19 atoms, 64 k-points): 16 s on 4 vCPUs (AMD EPYC).", "Our DFT code, HSE06 single point with band energies (19 atoms, 24 k-points, bands at 1 k-point): 52 s on 16 vCPUs (AMD EPYC).", "Our DFT code, r²SCAN single point with band energies (19 atoms, 98 k-points, bands at 4 k-points): 20 s on 4 vCPUs (AMD EPYC).", "Our DFT code, r²SCAN DFPT Γ-point phonons, permittivity and Born charges with their ground state (19 atoms, 64 k-points, further k-points of its own for the field's response): 36 s on 16 vCPUs (AMD EPYC).", "pydefect, finite-size charge corrections, 11 runs: 2 to 5 s each on 4 vCPUs, summing to 37 s.", "Its runs, timed or not, include those on the perfect crystal, and any on an element, but not those behind its hull of competing phases."]}}